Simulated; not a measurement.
{"formula": "MnFe3Rh4", "space_group": "P4/mmm", "property": "optical response and colour of a metal", "method": {"name": "r²SCAN", "program": "dft", "known_error": "In our tests on 21 metals, its reflectance near 633 nm missed the measured one by 4 percentage points in the median, but by 19 to 28 in copper, TiN and AuAl₂, and in an earlier test by 38 in VN."}, "notes": ["The spectrum is that of independent particles, without local fields or spin–orbit coupling. The free electrons' damping isn't calculated, but taken as 0.1 eV. The transitions between bands are smeared by 0.1 eV, and their lifetimes, which would smooth peaks and dips, are left out.", "A reflectance is a flat surface's at normal incidence, and the colour is that of its mirror reflection in daylight. They and ε are means over polarisations. The film is free-standing and has that mean ε, and the sunlight is AM1.5G. The sphere is far smaller than the wavelength, and a value for a range is a mean over photon energy.", "These are the figures of the magnetic order that is given, and can change much with that order. The plasma energy and colour can be far off if the moments are false.", "The lowest plasmon is taken as the first energy at which ε₁ rises through zero with an ε₂ under 2, or under 5 if that zero is sharp.", "The remaining notes are on the crystal's structure and ground state.", "r²SCAN can give a metal moments that are too large, or that the real one lacks, and can choose the wrong order."], "caution": "The crystal's structure or ground state is in some doubt; see the notes after the results.", "values": {"unscreened_plasma_energy_of_free_electrons_eV": 4.96, "polarisation_of_plasmon_and_onset": "none, as they are those of the mean ε", "lowest_plasmon_eV": null, "interband_onset_eV": null, "reflectance_percent": {"450 nm": 60, "550 nm": 61, "633 nm": 57, "650 nm": 57}, "permittivity_at_633_nm": {"ε1": 9.7, "ε2": 30}, "interband_ε2": {"0.5 eV": 6.6, "0.75 eV": 15, "1 eV": 22, "1.25 eV": 23, "1.5 eV": 27, "2 eV": 31, "3 eV": 20, "5 eV": 7.2}, "colour_CIELAB": {"L*": 82, "a*": -3, "b*": 0, "C*": 3}, "sunlight_absorbed_by_an_opaque_piece_percent": 42, "daylight_through_a_10_nm_film_percent": 13, "width_of_hyperbolic_range_eV": 0.0, "absorption_of_a_small_sphere_in_water_um2_per_um3": {"400 to 700 nm": 9.7, "700 to 1350 nm": 3.9}, "mean_interband_ε2_from_800_to_2500_nm": 19}, "structure": {"cell": {"a": 4.255, "c": 6.019}, "sites": [["Mn", "1a", 0, 0, 0], ["Fe", "1b", 0, 0, 0.5], ["Fe", "1c", 0.5, 0.5, 0], ["Fe", "1d", 0.5, 0.5, 0.5], ["Rh", "4i", 0, 0.5, 0.2546]], "relaxed_in": "r²SCAN", "starting_structure": "a calculated one from the Alexandria database"}, "ground_state": {"method": "r²SCAN", "program": "dft", "energy_above_hull_meV_per_atom": 0, "magnetic_order": "ferromagnetic"}, "notes_on_the_results": {"notes": ["The free electrons' plasma energy is 4.96 eV (4.9 across c and 5.0 along c). The mean ε₁ first rises through zero at 0.79 eV, but with an ε₂ of 22 that is too damped to count as a plasmon. The mean ε has no plasmon up to 24 eV.", "Up to 8 eV, the mean ε₂ of the transitions between bands has a local peak of 34 at 2.2 eV. It is already over 1 at 0.3 eV, the lowest energy that is looked at, so no onset is given.", "The absorption of a small sphere of it in water has no strong, clear peak between 0.5 and 5 eV, but rises to 70 μm² per μm³ by 5 eV. The sphere's plasmon needs ε₁ near −3.5 and a small ε₂.", "From 2.27 eV to 2.33 eV, ε₁ is negative for one polarisation and positive for another. But to count as hyperbolic it has to be larger in size than ε₂ in both, and no such range is 0.05 eV wide. Within that stretch it comes nearest at 2.30 eV, where ε is 1.1 + 32i across c and −1.2 + 33i along c.", "The remaining notes are on the crystal's structure and ground state.", "The ground state leaves out spin–orbit coupling, which is strong on Rh, and can change or remove the moments, and with them the order and any gap."]}, "run_times": {"this_property": ["r²SCAN single point with independent-particle optics (8 atoms, 768 k-points, 384-point k-mesh for the optics, 151 bands, k·p interpolation between the k-points, spin-polarised): 3.2 min on 4 vCPUs (AMD EPYC)."]}}